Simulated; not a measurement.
{"material": "P2₁/c XeF₃(010) on P-4m2 HgCdTe₂(100) [zincblende (110)]", "family": "junctions of semiconductors and insulators", "design": {"substrate": "HgCdTe2", "film": "XeF3", "fit": 1}, "method": "One abrupt interface between two stoichiometric slabs in vacuum, at 0 K, with the film strained to the substrate. Indices are on the axes of each space group's standard setting. Each crystal was relaxed beforehand in r²SCAN+rVV10 in VASP. The learned potential PET-MAD ranked its faces and endings, and with D3 chose the arrangement, and but for magnetic metals and some other magnets set the film's thinning and inner displacements and each slab's far face, which DFT holds as they are. r²SCAN+rVV10 in our DFT code (PAW, 480 eV, dipole correction) relaxed up to 6 Å on each side of the interface, and the same atoms of each slab alone, for up to three pairs of endings. The values are those of the pair with the highest work of separation less the cost of its two cuts, which is the potential's less what the bare slabs gain in DFT. Band edges are those of the unstrained bulk crystals in HSE06, plus any spin–orbit shift from r²SCAN in VASP, lined up by the atoms' potentials in each slab's middle, and followed to the interface along any field there.", "check_against_measurements": {"summary": "The valence offsets were compared with published measurements on 103 pairs, whatever face was measured, and the conduction offsets on 40, many of them derived from measured gaps. They were 0.91 and 0.93 eV off (root mean square). Half of the valence offsets were within 0.38 eV, but 19 missed by over 1 eV, and the worst by 3.9 eV. Sorted afterwards, those with a face that is said to be made neutral by a partly filled plane, or with a warning of a field, did no better than predicting no change, and those with a gap of over 6 eV were about 1.2 eV off. The work and the dipole are unchecked. About a fifth of the library was added after this comparison: most of its magnets, ordered alloys and semimetals, every crystal of over 24 atoms, and those with Pr, Nd or a noble gas.", "properties": {"valence offset": {"bar": "missed, with a mean error in a change of 0.92 eV, against a bar of 0.35 and 1.76 for predicting no change", "least_change_taken_as_resolved": "0.95 eV"}, "conduction offset": {"bar": "missed, with a mean error in a change of 0.70 eV, against a bar of 0.35 and 1.42 for predicting no change", "least_change_taken_as_resolved": "0.95 eV"}}}, "warnings": ["Spin–orbit coupling may close or invert HgCdTe₂'s gap, which these edges don't allow for, so they may be out by a few tenths of an eV.", "Under this face, HgCdTe₂'s ordered cell has planes with unlike shares of Hg and Cd, where a random alloy's are alike. So its bare levels and the values belong to this ordering and ending, and needn't be the alloy's.", "HgCdTe₂ is a small ordered cell, which stands for a crystal whose mixed atoms are usually disordered. Its gap and band edges may differ from a random one's by a few tenths of an eV.", "Nothing tests how far the two crystals would react in time, or whether this interface could be grown. Other faces, endings or oxygen contents can give very different values."], "caution": "Some of these results are doubtful; see the notes after them.", "substrate": {"formula": "HgCdTe2", "space_group": "P-4m2", "lattice_lengths_A": [4.609, 4.609, 6.555], "face": "(100)", "cells_in_the_ending": 1, "outer_planes_before_relaxing": "CdTe, HgTe at 2.3 Å", "on_the_relaxed_bare_face": "each element's outermost atom lies at a depth of 0.0 Å for Te, 0.8 Å for Cd and 2.4 Å for Hg", "hse06_gap_eV": 0.43, "r2scan_rvv10_gap_without_spin_orbit_coupling_eV": 0.29, "spin_orbit_coupling_included": true, "bare_ionisation_energy_eV": 5.1, "bare_electron_affinity_eV": 4.67}, "film": {"formula": "XeF3", "space_group": "P2_1/c", "lattice_lengths_A": [6.26, 7.213, 6.157], "face": "(010)", "cells_in_the_ending": 1, "outer_planes_before_relaxing": "F, F₂ at 0.7 Å, Xe₂ at 1.4 Å, F₂ at 2.1 Å", "on_the_relaxed_bare_face": "each element's outermost atom lies at a depth of 0.0 Å for F and 1.3 Å for Xe", "note": "The lattice lengths are the unstrained crystal's, and the bare levels the strained film's.", "hse06_gap_eV": 4.23, "r2scan_rvv10_gap_without_spin_orbit_coupling_eV": 3.42, "spin_orbit_coupling_included": true, "bare_ionisation_energy_eV": 8.96, "bare_electron_affinity_eV": 4.73}, "fit": "3 cells of XeF₃(010) on 4 of HgCdTe₂(100), with [10-1] along [010], in 120.8 Å² and 200 atoms; the film is strained by +3.3% and +1.2% in the plane and −1.6% along its normal", "values": {"valence_offset_eV": -1.65, "conduction_offset_eV": 2.15, "work_of_separation_J_per_m2": 0.42, "shortest_distance_across_A": 1.99, "interface_dipole_eV": 2.21, "alignment": "straddling (type I), with the lower conduction edge in HgCdTe₂ and the higher valence edge in HgCdTe₂"}, "standard_errors": {}, "definitions": {"valence_offset_eV": "The film's valence edge less the substrate's.", "conduction_offset_eV": "The film's conduction edge less the substrate's.", "work_of_separation_J_per_m2": "The energy to part the interface into two relaxed slabs, with the film still strained.", "shortest_distance_across_A": "The shortest distance between an atom of the substrate and one of the film.", "interface_dipole_eV": "How far joining raises the film's levels against the substrate's, from where a common vacuum level puts them."}, "search": ["the learned potential PET-MAD, with D3's dispersion, relaxed 32 placings of 2 pairs of endings, and has a work of separation of 0.43 J/m² for this one", "HgCdTe₂ ends, before relaxing and in one cell of its face, in CdTe, HgTe at 2.3 Å", "XeF₃ ends, before relaxing and in one cell of its face, in F, F₂ at 0.7 Å, Xe₂ at 1.4 Å, F₂ at 2.1 Å", "HgCdTe₂'s indices are on its ordered cell's axes, and its (100) is the (110) face of its parent zincblende"], "other_endings": ["in the same DFT with HgCdTe₂ ending in HgTe, CdTe at 2.3 Å, which ranks 0.25 J/m² behind: valence offset −3.67 eV, conduction offset +0.13 eV, dipole +0.09 eV and work of separation 0.18 J/m², with a bare ionisation energy of 5.20 eV for HgCdTe₂ and F–Hg nearest across (its joined cell's furthest atom, of Hg, moved 0.82 Å)"], "bonding": "shortest distance across 1.99 Å (F–Te, the film's atom first); contacts within 1.17 times their covalent radii and 0.7 Å of both atoms' shortest: F–Te 0.8 per nm² at 1.99 Å, F–Cd 3.3 per nm² at 2.28–2.34 Å", "structure": {"cell_A": [[-9.218, 0.0, 0.0], [-4.609, -13.11, 0.0], [0.0, 0.0, 53.76]], "symbols": "Hg Te Cd Te Hg Te Cd Te Hg Te Cd Te Hg Te Cd Te Hg Te Cd Te Hg Te Cd Te Hg Te Cd Te Hg Te Cd Te Hg Te Cd Te Hg Te Cd Te Hg Te Cd Te Hg Te Cd Te Hg Te Cd Te Hg Te Cd Te Hg Te Cd Te Hg Te Cd Te Hg Te Cd Te Hg Te Cd Te Hg Te Cd Te Hg Te Cd Te F F F Xe Xe F F F F F F Xe Xe F F F F F F Xe Xe F F F F F F Xe Xe F F F F F F Xe Xe F F F F F F Xe Xe F F F F F F Xe Xe F F F F F F Xe Xe F F F F F F Xe Xe F F F F F F Xe Xe F F F F F F Xe Xe F F F F F F Xe Xe F F F F F F Xe Xe F F F F F F Xe Xe F F F F F F Xe Xe F F F", "substrate_atoms": 80, "positions_from_the_learned_potential_A": [[-9.22, -7.0, 7.63], [-6.92, -1.78, 6.83], [-6.91, -3.2, 9.27], [-9.22, -4.85, 9.37], [-9.22, -6.56, 11.65], [-6.91, -1.65, 11.65], [-6.91, -3.28, 13.96], [-9.22, -4.91, 13.96], [-9.22, -6.56, 16.26], [-6.91, -1.65, 16.26], [-6.91, -3.28, 18.57], [-9.22, -4.91, 18.57], [-9.22, -6.56, 20.87], [-6.91, -1.65, 20.87], [-6.91, -3.28, 23.17], [-9.22, -4.91, 23.17], [-9.23, -6.34, 25.72], [-6.96, -1.64, 25.44], [-6.91, -3.28, 27.78], [-9.21, -4.87, 28.02], [-4.61, -7.0, 7.63], [-2.31, -1.78, 6.83], [-2.3, -3.2, 9.27], [-4.61, -4.85, 9.37], [-4.61, -6.56, 11.65], [-2.3, -1.65, 11.65], [-2.3, -3.28, 13.96], [-4.61, -4.91, 13.96], [-4.61, -6.56, 16.26], [-2.3, -1.65, 16.26], [-2.3, -3.28, 18.57], [-4.61, -4.91, 18.57], [-4.61, -6.56, 20.87], [-2.3, -1.65, 20.87], [-2.3, -3.28, 23.17], [-4.61, -4.91, 23.17], [-4.56, -6.43, 25.68], [-2.3, -1.57, 25.36], [-2.26, -3.32, 27.54], [-4.56, -4.84, 27.88], [-4.61, -0.45, 7.63], [-6.92, -8.33, 6.83], [-6.91, -9.75, 9.27], [-9.22, -11.41, 9.37], [-4.61, 0.0, 11.65], [-6.91, -8.2, 11.65], [-6.91, -9.83, 13.96], [-9.22, -11.46, 13.96], [-4.61, 0.0, 16.26], [-6.91, -8.2, 16.26], [-6.91, -9.83, 18.57], [-9.22, -11.46, 18.57], [-4.61, 0.0, 20.87], [-6.91, -8.2, 20.87], [-6.91, -9.83, 23.17], [-9.22, -11.46, 23.17], [-9.27, -13.1, 25.54], [-6.93, -8.08, 25.39], [-7.01, -10.22, 27.17], [-9.22, -11.71, 27.88], [-9.22, -0.45, 7.63], [-11.52, -8.33, 6.83], [-11.52, -9.75, 9.27], [-4.61, -11.41, 9.37], [0.0, 0.0, 11.65], [-11.52, -8.2, 11.65], [-11.52, -9.83, 13.96], [-4.61, -11.46, 13.96], [0.0, 0.0, 16.26], [-11.52, -8.2, 16.26], [-11.52, -9.83, 18.57], [-4.61, -11.46, 18.57], [0.0, 0.0, 20.87], [-11.52, -8.2, 20.87], [-11.52, -9.83, 23.17], [-4.61, -11.46, 23.17], [-4.6, -13.04, 25.58], [-11.49, -8.16, 25.47], [-11.55, -10.26, 27.36], [-4.71, -11.6, 27.9], [-6.99, -11.89, 46.93], [-10.05, -12.42, 46.4], [-3.61, -3.54, 46.34], [-6.87, -9.13, 45.56], [-2.38, -0.32, 45.63], [-5.57, -10.43, 44.81], [-8.36, -1.42, 44.77], [-2.38, -1.86, 44.32], [-9.28, -12.74, 43.35], [-6.04, -12.43, 42.67], [-12.47, -12.59, 42.59], [-4.6, -2.55, 41.94], [-9.22, -2.56, 41.94], [-5.94, -1.23, 41.29], [-3.17, -1.41, 41.19], [-9.15, -1.11, 40.53], [-6.81, -12.05, 39.72], [-10.06, -12.35, 39.04], [-3.61, -3.42, 38.96], [-6.89, -9.14, 38.36], [-2.3, -0.41, 38.34], [-5.57, -10.49, 37.77], [-8.35, -1.54, 37.68], [-2.37, -1.89, 36.96], [-9.33, -12.81, 36.18], [-6.06, -12.47, 35.44], [-12.5, -12.65, 35.38], [-4.62, -2.61, 34.69], [-9.25, -2.65, 34.74], [-5.98, -1.33, 34.0], [-3.17, -1.5, 33.9], [-9.2, -1.23, 33.26], [-6.87, -12.36, 32.43], [-5.42, -0.02, 31.22], [-3.9, -3.5, 31.56], [-6.92, -9.3, 31.35], [-2.31, -0.57, 30.95], [-5.44, -10.59, 30.89], [-8.69, -1.86, 29.92], [-2.39, -1.97, 29.37], [-6.99, -3.15, 46.93], [-10.05, -3.68, 46.4], [-8.22, -7.91, 46.34], [-6.87, -0.39, 45.56], [-6.99, -4.69, 45.63], [-5.57, -1.69, 44.81], [-3.75, -5.79, 44.77], [-6.98, -6.23, 44.32], [-9.28, -4.0, 43.35], [-6.04, -3.69, 42.67], [-3.25, -3.85, 42.59], [-9.21, -6.92, 41.94], [-4.61, -6.93, 41.94], [-10.55, -5.6, 41.29], [-7.78, -5.78, 41.19], [-4.54, -5.48, 40.53], [-6.81, -3.31, 39.72], [-10.06, -3.61, 39.04], [-8.22, -7.79, 38.96], [-6.89, -0.4, 38.36], [-6.91, -4.78, 38.34], [-5.57, -1.75, 37.77], [-3.74, -5.91, 37.68], [-6.98, -6.26, 36.96], [-9.33, -4.07, 36.18], [-6.06, -3.73, 35.44], [-3.28, -3.91, 35.38], [-9.21, -6.95, 34.76], [-4.66, -6.94, 34.83], [-10.57, -5.62, 34.14], [-7.78, -5.79, 34.04], [-4.58, -5.47, 33.42], [-6.78, -3.5, 32.28], [-10.33, -3.44, 31.84], [-8.3, -7.94, 31.82], [-7.29, -0.68, 30.86], [-6.76, -5.12, 31.09], [-6.17, -2.0, 29.44], [-3.69, -6.3, 30.8], [-6.75, -6.72, 29.79], [-11.6, -7.52, 46.93], [-5.44, -8.05, 46.4], [-12.83, -12.28, 46.34], [-2.26, -4.76, 45.56], [-11.6, -9.06, 45.63], [-10.18, -6.06, 44.81], [-8.36, -10.16, 44.77], [-11.59, -10.6, 44.32], [-4.67, -8.37, 43.35], [-10.65, -8.06, 42.67], [-7.86, -8.22, 42.59], [-4.6, -11.29, 41.94], [-9.22, -11.3, 41.94], [-5.94, -9.97, 41.29], [-12.39, -10.15, 41.19], [-9.15, -9.85, 40.53], [-11.42, -7.68, 39.72], [-5.45, -7.98, 39.04], [-12.83, -12.16, 38.96], [-2.29, -4.77, 38.36], [-11.52, -9.15, 38.34], [-10.18, -6.12, 37.77], [-8.35, -10.28, 37.68], [-11.59, -10.63, 36.96], [-4.72, -8.44, 36.18], [-10.67, -8.1, 35.44], [-7.89, -8.28, 35.38], [-4.6, -11.33, 34.75], [-9.28, -11.37, 34.77], [-6.0, -10.05, 34.11], [-12.4, -10.14, 34.06], [-9.19, -9.92, 33.35], [-11.47, -7.79, 32.84], [-5.51, -8.1, 32.03], [-12.22, -12.28, 32.15], [-2.43, -4.85, 31.36], [-11.46, -9.05, 31.33], [-10.1, -6.09, 31.15], [-8.31, -10.55, 30.58], [-11.48, -10.33, 29.67]], "relaxed_positions_A": [[-9.22, -7.0, 7.63], [-6.92, -1.78, 6.83], [-6.91, -3.2, 9.27], [-9.22, -4.85, 9.37], [-9.22, -6.56, 11.65], [-6.91, -1.65, 11.65], [-6.91, -3.28, 13.96], [-9.22, -4.91, 13.96], [-9.22, -6.56, 16.26], [-6.91, -1.65, 16.26], [-6.91, -3.28, 18.57], [-9.22, -4.91, 18.57], [-9.22, -6.56, 20.87], [-6.91, -1.65, 20.87], [-6.91, -3.28, 23.17], [-9.22, -4.91, 23.17], [-9.23, -6.4, 25.58], [-6.87, -1.61, 25.47], [-7.92, -3.0, 27.6], [-9.55, -5.15, 28.07], [-4.61, -7.0, 7.63], [-2.31, -1.78, 6.83], [-2.3, -3.2, 9.27], [-4.61, -4.85, 9.37], [-4.61, -6.56, 11.65], [-2.3, -1.65, 11.65], [-2.3, -3.28, 13.96], [-4.61, -4.91, 13.96], [-4.61, -6.56, 16.26], [-2.3, -1.65, 16.26], [-2.3, -3.28, 18.57], [-4.61, -4.91, 18.57], [-4.61, -6.56, 20.87], [-2.3, -1.65, 20.87], [-2.3, -3.28, 23.17], [-4.61, -4.91, 23.17], [-4.48, -6.57, 25.49], [-2.25, -1.51, 25.32], [-2.3, -3.24, 27.42], [-4.24, -5.16, 27.96], [-4.61, -0.45, 7.63], [-6.92, -8.33, 6.83], [-6.91, -9.75, 9.27], [-9.22, -11.41, 9.37], [-4.61, 0.0, 11.65], [-6.91, -8.2, 11.65], [-6.91, -9.83, 13.96], [-9.22, -11.46, 13.96], [-4.61, 0.0, 16.26], [-6.91, -8.2, 16.26], [-6.91, -9.83, 18.57], [-9.22, -11.46, 18.57], [-4.61, 0.0, 20.87], [-6.91, -8.2, 20.87], [-6.91, -9.83, 23.17], [-9.22, -11.46, 23.17], [-9.15, -12.94, 25.58], [-6.89, -8.1, 25.46], [-6.84, -10.28, 27.18], [-9.08, -11.68, 27.99], [-9.22, -0.45, 7.63], [-11.52, -8.33, 6.83], [-11.52, -9.75, 9.27], [-4.61, -11.41, 9.37], [0.0, 0.0, 11.65], [-11.52, -8.2, 11.65], [-11.52, -9.83, 13.96], [-4.61, -11.46, 13.96], [0.0, 0.0, 16.26], [-11.52, -8.2, 16.26], [-11.52, -9.83, 18.57], [-4.61, -11.46, 18.57], [0.0, 0.0, 20.87], [-11.52, -8.2, 20.87], [-11.52, -9.83, 23.17], [-4.61, -11.46, 23.17], [-4.5, -12.97, 25.54], [-11.44, -8.27, 25.53], [-11.46, -10.36, 27.44], [-4.61, -11.72, 27.97], [-6.95, -11.9, 46.92], [-10.01, -12.43, 46.39], [-3.57, -3.55, 46.33], [-6.83, -9.14, 45.56], [-2.33, -0.33, 45.62], [-5.52, -10.44, 44.8], [-8.31, -1.43, 44.76], [-2.33, -1.88, 44.31], [-9.24, -12.76, 43.35], [-5.99, -12.44, 42.66], [-12.42, -12.6, 42.58], [-4.55, -2.56, 41.93], [-9.17, -2.57, 41.93], [-5.89, -1.25, 41.28], [-3.12, -1.42, 41.18], [-9.1, -1.13, 40.52], [-6.77, -12.06, 39.71], [-10.02, -12.36, 39.03], [-3.56, -3.43, 38.95], [-6.85, -9.15, 38.35], [-2.25, -0.43, 38.34], [-5.52, -10.5, 37.76], [-8.3, -1.56, 37.67], [-2.33, -1.9, 36.95], [-9.28, -12.82, 36.17], [-6.01, -12.49, 35.43], [-12.45, -12.67, 35.37], [-4.57, -2.63, 34.72], [-9.19, -2.61, 34.79], [-5.88, -1.35, 34.02], [-3.13, -1.55, 33.91], [-9.14, -1.24, 33.3], [-6.88, -12.38, 32.4], [-5.4, 0.51, 31.73], [-3.8, -3.48, 31.55], [-6.8, -9.21, 31.41], [-2.2, -0.59, 30.97], [-5.43, -10.49, 30.77], [-7.88, -1.96, 29.63], [-2.16, -2.03, 29.4], [-6.95, -3.16, 46.92], [-10.01, -3.69, 46.39], [-8.18, -7.92, 46.33], [-6.83, -0.4, 45.56], [-6.94, -4.7, 45.62], [-5.52, -1.7, 44.8], [-3.7, -5.8, 44.76], [-6.94, -6.25, 44.31], [-9.24, -4.02, 43.35], [-5.99, -3.7, 42.66], [-3.2, -3.86, 42.58], [-9.16, -6.93, 41.93], [-4.57, -6.94, 41.93], [-10.5, -5.62, 41.28], [-7.73, -5.79, 41.18], [-4.5, -5.5, 40.52], [-6.77, -3.32, 39.71], [-10.02, -3.62, 39.03], [-8.17, -7.8, 38.95], [-6.85, -0.41, 38.35], [-6.86, -4.8, 38.34], [-5.52, -1.76, 37.76], [-3.69, -5.93, 37.67], [-6.93, -6.28, 36.95], [-9.28, -4.08, 36.17], [-6.01, -3.75, 35.43], [-3.23, -3.93, 35.37], [-9.16, -6.98, 34.81], [-4.63, -6.98, 34.84], [-10.51, -5.64, 34.22], [-7.75, -5.8, 34.1], [-4.56, -5.48, 33.44], [-6.77, -3.47, 32.42], [-10.25, -3.41, 31.91], [-8.18, -7.9, 31.9], [-6.67, -0.66, 30.81], [-6.79, -5.0, 31.14], [-6.02, -4.27, 27.97], [-3.51, -6.28, 30.95], [-6.82, -6.48, 29.75], [-11.56, -7.53, 46.92], [-5.4, -8.06, 46.39], [-12.78, -12.29, 46.33], [-2.22, -4.77, 45.56], [-11.55, -9.07, 45.62], [-10.13, -6.07, 44.8], [-8.31, -10.17, 44.76], [-11.55, -10.62, 44.31], [-4.63, -8.39, 43.35], [-10.6, -8.07, 42.66], [-7.81, -8.23, 42.58], [-4.55, -11.3, 41.93], [-9.17, -11.31, 41.93], [-5.89, -9.99, 41.28], [-12.34, -10.16, 41.18], [-9.1, -9.87, 40.52], [-11.37, -7.69, 39.71], [-5.41, -7.99, 39.03], [-12.78, -12.17, 38.95], [-2.24, -4.78, 38.35], [-11.47, -9.17, 38.34], [-10.13, -6.13, 37.76], [-8.3, -10.3, 37.67], [-11.54, -10.65, 36.95], [-4.67, -8.45, 36.17], [-10.62, -8.12, 35.43], [-7.84, -8.3, 35.37], [-4.57, -11.41, 34.42], [-9.22, -11.37, 34.8], [-6.35, -10.41, 34.31], [-13.61, -9.71, 33.24], [-9.13, -9.88, 33.41], [-11.41, -7.81, 32.89], [-5.48, -7.84, 31.84], [-12.02, -11.48, 33.34], [-2.33, -4.82, 31.5], [-11.39, -9.1, 31.42], [-10.02, -6.03, 31.37], [-8.19, -10.47, 30.79], [-11.38, -10.39, 29.78]], "largest_force_eV_per_A": 0.076}, "notes_on_the_results": {"warnings": ["The joined cell has rearranged, moving an atom of F in XeF₃ by 3.7 Å, and another search could end elsewhere.", "The crystals have begun to react or mix, and the values include that. These atoms have lost at least half of their shortest bonds to their own crystal, and are bonded to the other: 1 F of XeF₃ (from Xe to Te).", "XeF₃ relaxed to a volume 11% under that of the measured structure from which it started.", "This crystal is an adduct of XeF₂ and XeF₄ molecules, and has no trivalent xenon."]}, "run_times": ["structure search with the learned potential PET-MAD and D3 (200 atoms): 743 s on 16 vCPUs (Intel Xeon).", "r²SCAN+rVV10 potentials and edges of a bulk crystal in our DFT code, 2 runs (4 to 16 atoms): 4 to 9 s each on 16 vCPUs (AMD EPYC).", "HSE06 band edges of a bulk crystal in our DFT code, 2 runs (4 to 16 atoms): 8 to 10 s each on 16 vCPUs (AMD EPYC).", "r²SCAN+rVV10 relaxation of a slab in our DFT code, 5 runs (80 to 200 atoms): 170 to 2,820 s each on 16 vCPUs (Intel Xeon).", "r²SCAN+rVV10 single point of a slab in our DFT code, 5 runs (80 to 200 atoms): 138 to 1,196 s each on 16 vCPUs (Intel Xeon)."]}